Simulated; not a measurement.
{"material": "amorphous SiO₂/largely crystalline HfO₂ with an oxide layer of Eu, at 3.6×10¹⁴ cations/cm²", "family": "thinner and thicker dipole layers between amorphous silica and largely crystalline hafnia", "design": {"dopant": "Eu", "codopant": null, "share": 50, "cations": 4}, "added_cations_1e14_per_cm2": {"Eu": 3.63}, "method": "Learned potentials made this structure. NEP89 quenched the two films, and PET-MAD relaxed them, and then, with every mass set to 25 u, melted the middle of the stack at 5000 K, held it at 3200 K for 4.5 ps, cooled it to 1400 K in 9 ps and then to 100 K, and relaxed it. r²SCAN in VASP at 420 eV (PAW, Γ point, dipole correction) then relaxed it for up to 12 steps, towards 0.12 eV/Å. Atoms tagged 0 stayed where the potentials put them, and those tagged 2 moved as one body. A threshold shift is the vacuum step of a blank, which is the same stack with a layer of HfO₂, less this stack's. The learned potential is poor for open 4f shells, so it melted Y in place of Eu, and only the DFT relaxation tells the two apart. There Eu is trivalent, with its 4f electrons held in the core, so their levels are left out of the gap. Our DFT code has no PAW file of Eu, Gd or Yb with 4f in the core, so VASP calculated these cells. The undoped ones are our DFT code's. The blank's layer has as many cations as this one. What HSE06 adds to the blank is taken from a blank with eight. No cell was tested for whether bonds still join the silica to the hafnia.", "check_against_measurements": "At this dose the method failed its check. With La, Al and Y, mean shifts from the blank were 0.165 V off, where predicting no shift gives 0.166, though the three came out in the measured order. From the stack with no layer, which wasn't the check's zero, they were 0.05 V off. The measured values were interpolated or scaled from other doses, and the other elements and quantities are unchecked at this one. No measured shift was compared for Eu.", "limits": "There is no silicon channel, gate metal or fixed charge, and the layer was put at the interface by hand. The potentials have no explicit long-range electrostatics. PET-MAD's energies favour large dipoles more than r²SCAN's do, so it probably exaggerates differences between layers. The slab's free faces can set its gap. The melt's height is fixed by an assumed volume for each oxide, which the added thickness mostly repeats.", "note": "This is one small glass. Its step scatters from glass to glass by 0.6 to 1.2 V, depending on the layer, so only the mean of many is a prediction. A state's shares are of its weight inside VASP's PAW spheres, and another division would give other shares.", "zero_of_the_shifts": "The blank only adds HfO₂ to HfO₂, which should shift nothing, yet its vacuum step lies 0.21 ± 0.05 V from that of the stack with no layer, for an unknown cause. So the zero of these shifts is unsure by about that much, and those from the blank were mostly more negative than the measured ones.", "threshold_shift_of_all_cells_V": {"mean": -0.26, "standard_error": 0.078, "cells": 127, "mean_from_the_stack_with_no_layer": -0.049}, "r2SCAN": {"vacuum_step_hafnia_less_silica_eV": -0.588, "slab_gap_eV": 3.246, "highest_filled_state_shares": {"O": 0.89, "Si": 0.0, "Hf": 0.06, "Eu": 0.05}, "lowest_empty_state_shares": {"O": 0.6, "Si": 0.38, "Hf": 0.0, "Eu": 0.02}, "threshold_shift_V": -0.786, "largest_force_left_eV_per_angstrom": 0.215, "dopants": {"Eu": {"effective_coordination_number": 4.53, "oxygen_bond_angstrom": 2.253, "share_of_its_oxygens_on_Si": 0.67, "share_of_its_oxygens_on_Hf": 0.44}}, "Si_O_Si_bridges": 41, "oxygens_on_one_Si": 13, "O_O_bonds": 0}, "structure_from_the_learned_potentials": {"cell_angstrom": [10.5, 10.5, 28.0], "elements": "O O O O Si O Si O O O O O Si O O Si Si Si O Si Si O O O Si O Si O O Si O O O Si O O O O O Si Si O O Si O O O O O Si Si O O O O O O Si Si O Si O O O Si Si O O Si O O Si O Hf Hf O O O O O O O O O O O O Hf O O Hf Hf O O O Hf Hf O O Hf O Hf Hf O Hf Hf Hf Hf O O Hf O Hf O O O O O O O O O O Hf O O O O Hf Hf Hf Hf O O O O Hf O Hf O O Hf O O O Eu O O O Eu O Eu Eu O", "tags": "0100111100100001010001101111000100100000111011001000101111110001101011012121122222111221122212221112111211211122221211112111212221121222222121111111111111", "positions_angstrom": [[7.958, 3.794, 7.706], [6.223, 8.776, 10.118], [5.118, 6.359, 5.406], [9.864, 5.05, 6.155], [2.946, 9.617, 9.55], [0.628, 3.144, 9.809], [1.554, 4.176, 13.342], [7.962, 9.274, 12.163], [9.252, 0.925, 7.857], [0.346, 1.408, 5.724], [3.672, 5.929, 14.322], [6.62, 9.999, 7.72], [1.799, 3.466, 8.668], [5.679, 4.941, 7.495], [5.818, 0.955, 5.547], [0.549, 9.481, 11.127], [1.825, 1.175, 6.402], [6.987, 9.88, 11.097], [1.164, 7.209, 6.613], [4.845, 2.131, 6.098], [5.746, 4.946, 5.862], [6.369, 3.631, 9.825], [5.46, 4.292, 15.248], [1.703, 10.051, 6.407], [10.229, 3.58, 11.075], [3.954, 5.974, 11.669], [8.693, 6.026, 11.743], [7.425, 4.959, 11.869], [5.318, 7.782, 7.735], [0.31, 5.913, 7.187], [3.46, 8.271, 6.061], [0.44, 3.314, 12.509], [8.858, 8.914, 8.886], [5.643, 9.071, 8.669], [0.314, 9.515, 12.666], [2.117, 8.838, 8.486], [7.311, 4.863, 5.397], [4.976, 3.59, 5.346], [1.847, 2.175, 7.69], [2.095, 8.552, 6.888], [9.484, 7.554, 9.482], [7.221, 1.117, 13.996], [7.731, 0.424, 10.053], [9.296, 1.217, 6.228], [9.023, 6.776, 13.088], [3.185, 3.651, 9.418], [4.357, 10.012, 8.987], [9.771, 6.56, 8.212], [9.918, 5.156, 11.07], [6.4, 3.652, 8.179], [5.002, 7.804, 6.135], [8.697, 2.614, 5.652], [0.286, 8.035, 10.372], [8.28, 0.032, 5.678], [10.363, 0.112, 10.15], [6.13, 2.736, 12.163], [1.63, 5.736, 12.883], [9.042, 0.01, 9.192], [7.283, 3.486, 11.235], [1.38, 3.974, 14.961], [6.719, 10.214, 6.082], [3.318, 1.574, 5.824], [5.481, 2.404, 7.608], [8.743, 2.833, 11.031], [5.937, 1.277, 13.056], [8.514, 4.124, 6.209], [2.223, 9.913, 10.882], [6.064, 8.851, 5.458], [5.018, 5.85, 15.165], [8.345, 6.948, 10.437], [1.253, 4.799, 7.919], [3.086, 6.553, 12.907], [6.35, 2.402, 20.831], [9.16, 9.422, 18.576], [7.815, 2.4, 22.223], [10.107, 5.95, 16.882], [4.788, 9.123, 16.642], [1.097, 5.902, 20.834], [1.098, 9.407, 20.83], [1.1, 2.405, 20.84], [9.073, 9.415, 20.633], [3.861, 7.656, 22.59], [8.014, 0.454, 17.916], [7.676, 4.059, 18.785], [2.604, 7.856, 18.581], [6.667, 4.148, 22.653], [3.824, 9.416, 20.634], [0.883, 0.718, 16.771], [4.996, 0.609, 19.051], [3.86, 4.154, 22.6], [5.237, 7.65, 21.124], [7.82, 5.899, 22.222], [7.86, 7.901, 18.236], [1.422, 7.655, 22.643], [9.076, 2.403, 20.641], [5.231, 0.652, 21.123], [0.757, 4.177, 16.951], [2.992, 3.445, 13.007], [7.213, 5.816, 17.06], [10.481, 0.655, 21.125], [5.138, 7.661, 18.965], [7.95, 0.693, 15.81], [3.954, 9.422, 18.461], [6.673, 7.65, 22.649], [3.792, 6.106, 18.54], [6.425, 7.814, 16.703], [7.82, 9.404, 22.22], [3.725, 2.14, 18.485], [10.273, 0.765, 19.028], [4.696, 6.196, 16.768], [2.57, 5.902, 22.22], [6.347, 9.402, 20.834], [2.568, 2.404, 22.228], [9.107, 4.154, 22.597], [4.763, 4.182, 18.848], [1.416, 0.652, 22.652], [9.78, 0.315, 15.35], [7.626, 2.604, 16.687], [2.24, 2.803, 17.282], [10.241, 4.139, 18.865], [9.107, 0.652, 22.598], [10.24, 7.526, 19.038], [2.244, 0.752, 15.349], [8.742, 5.919, 18.443], [6.664, 0.652, 22.649], [4.587, 1.158, 13.912], [3.858, 0.655, 22.596], [1.419, 4.156, 22.654], [10.485, 7.655, 21.121], [8.883, 2.391, 18.468], [1.082, 7.454, 17.303], [10.484, 4.152, 21.129], [3.105, 8.143, 13.009], [9.074, 5.905, 20.637], [9.112, 7.656, 22.59], [3.827, 5.9, 20.637], [2.569, 9.407, 22.218], [3.825, 2.407, 20.642], [5.232, 4.149, 21.128], [7.597, 9.163, 15.713], [6.348, 5.898, 20.838], [6.273, 3.956, 17.195], [2.093, 5.549, 17.632], [2.574, 0.37, 18.102], [0.168, 9.334, 17.274], [4.195, 3.978, 11.238], [1.964, 8.164, 15.75], [5.799, 0.215, 11.824], [6.053, 7.038, 14.851], [3.342, 9.404, 14.727], [10.2, 2.406, 16.907], [9.131, 8.789, 13.821], [3.493, 2.637, 15.125], [4.864, 2.382, 16.92]]}, "structure_after_r2SCAN": {"cell_angstrom": [10.5, 10.5, 28.0], "elements": "O O O O Si O Si O O O O O Si O O Si Si Si O Si Si O O O Si O Si O O Si O O O Si O O O O O Si Si O O Si O O O O O Si Si O O O O O O Si Si O Si O O O Si Si O O Si O O Si O Hf Hf O O O O O O O O O O O O Hf O O Hf Hf O O O Hf Hf O O Hf O Hf Hf O Hf Hf Hf Hf O O Hf O Hf O O O O O O O O O O Hf O O O O Hf Hf Hf Hf O O O O Hf O Hf O O Hf O O O Eu O O O Eu O Eu Eu O", "tags": "0100111100100001010001101111000100100000111011001000101111110001101011012121122222111221122212221112111211211122221211112111212221121222222121111111111111", "positions_angstrom": [[7.958, 3.794, 7.706], [6.237, 8.716, 10.093], [5.118, 6.359, 5.406], [9.864, 5.05, 6.155], [2.947, 9.606, 9.562], [0.676, 3.106, 9.817], [1.62, 4.34, 13.211], [8.007, 9.208, 12.094], [9.252, 0.925, 7.857], [0.346, 1.408, 5.724], [3.996, 6.071, 13.866], [6.62, 9.999, 7.72], [1.799, 3.466, 8.668], [5.679, 4.941, 7.495], [5.818, 0.955, 5.547], [0.536, 9.525, 11.127], [1.825, 1.175, 6.402], [6.993, 9.815, 11.066], [1.164, 7.209, 6.613], [4.845, 2.131, 6.098], [5.746, 4.946, 5.862], [6.416, 3.602, 9.805], [5.603, 4.427, 15.062], [1.703, 10.051, 6.407], [10.25, 3.583, 11.038], [3.838, 6.19, 11.237], [8.694, 5.983, 11.676], [7.424, 4.915, 11.811], [5.318, 7.782, 7.735], [0.31, 5.913, 7.187], [3.46, 8.271, 6.061], [0.447, 3.459, 12.492], [8.858, 8.914, 8.886], [5.643, 9.071, 8.669], [0.326, 9.556, 12.672], [2.117, 8.838, 8.486], [7.311, 4.863, 5.397], [4.976, 3.59, 5.346], [1.847, 2.175, 7.69], [2.095, 8.552, 6.888], [9.493, 7.56, 9.482], [7.217, 1.017, 13.898], [7.684, 0.411, 10.034], [9.296, 1.217, 6.228], [9.095, 6.655, 13.041], [3.221, 3.676, 9.336], [4.357, 10.012, 8.987], [9.771, 6.56, 8.212], [9.887, 5.141, 10.91], [6.4, 3.652, 8.179], [5.002, 7.804, 6.135], [8.697, 2.614, 5.652], [0.285, 8.066, 10.377], [8.28, 0.032, 5.678], [10.304, 0.139, 10.172], [6.187, 2.659, 12.104], [1.704, 5.898, 12.762], [9.014, 0.013, 9.19], [7.328, 3.422, 11.207], [1.506, 4.161, 14.828], [6.719, 10.214, 6.082], [3.318, 1.574, 5.824], [5.481, 2.404, 7.608], [8.794, 2.791, 11.009], [5.944, 1.221, 12.961], [8.514, 4.124, 6.209], [2.16, 10.044, 10.816], [6.064, 8.851, 5.458], [5.207, 5.996, 14.903], [8.337, 6.956, 10.421], [1.253, 4.799, 7.919], [3.148, 6.723, 12.6], [6.49, 2.482, 20.562], [9.235, 9.475, 18.312], [7.955, 2.48, 21.955], [10.2, 6.034, 16.674], [4.89, 9.236, 16.436], [1.237, 5.983, 20.565], [1.237, 9.487, 20.562], [1.24, 2.486, 20.572], [9.213, 9.496, 20.364], [4.001, 7.736, 22.321], [8.098, 0.579, 17.816], [7.812, 4.13, 18.553], [2.734, 7.95, 18.321], [6.807, 4.228, 22.384], [3.964, 9.497, 20.366], [0.916, 0.8, 16.601], [5.115, 0.686, 18.804], [3.999, 4.234, 22.332], [5.377, 7.731, 20.855], [7.959, 5.98, 21.954], [7.944, 7.925, 18.155], [1.562, 7.735, 22.374], [9.215, 2.484, 20.373], [5.371, 0.733, 20.854], [0.876, 4.282, 16.797], [3.029, 3.584, 12.823], [7.27, 5.902, 16.91], [10.621, 0.736, 20.857], [5.272, 7.75, 18.675], [7.973, 0.757, 15.709], [4.032, 9.534, 18.225], [6.812, 7.731, 22.38], [3.911, 6.203, 18.279], [6.476, 7.864, 16.65], [7.96, 9.484, 21.951], [3.864, 2.226, 18.258], [10.418, 0.82, 18.753], [4.722, 6.359, 16.465], [2.709, 5.983, 21.951], [6.486, 9.482, 20.565], [2.708, 2.484, 21.959], [9.247, 4.235, 22.328], [4.905, 4.284, 18.58], [1.555, 0.733, 22.383], [9.796, 0.472, 15.262], [7.763, 2.678, 16.471], [2.393, 2.959, 17.114], [10.372, 4.245, 18.67], [9.246, 0.732, 22.329], [10.36, 7.618, 18.791], [2.243, 0.859, 15.164], [8.852, 5.993, 18.24], [6.804, 0.733, 22.38], [4.584, 1.181, 13.789], [3.997, 0.736, 22.328], [1.559, 4.237, 22.386], [10.624, 7.736, 20.852], [9.008, 2.477, 18.252], [1.191, 7.524, 17.082], [10.623, 4.232, 20.86], [3.127, 8.303, 12.713], [9.214, 5.986, 20.368], [9.251, 7.737, 22.321], [3.967, 5.98, 20.368], [2.708, 9.487, 21.949], [3.964, 2.488, 20.373], [5.371, 4.229, 20.859], [7.768, 9.209, 15.793], [6.488, 5.979, 20.569], [6.404, 4.019, 16.974], [2.195, 5.654, 17.459], [2.695, 0.485, 17.859], [0.256, 9.381, 17.02], [4.305, 4.15, 11.098], [2.015, 8.149, 15.472], [5.778, 0.109, 11.791], [6.28, 7.182, 14.712], [3.408, 9.521, 14.52], [10.342, 2.537, 16.734], [9.149, 8.689, 13.824], [3.535, 2.743, 14.974], [5.022, 2.442, 16.704]]}, "run_times": ["melt and quench of 2 cells with the learned potential PET-MAD, 64 runs (154 atoms): 1,886 to 5,614 s each on 4 vCPUs (AMD EPYC, Intel Xeon).", "r²SCAN relaxation in VASP, 127 runs (154 atoms): 874 to 3,984 s each on 16 vCPUs (AMD EPYC, Intel Xeon).", "HSE06 single point in VASP, 4 runs (154 atoms): 1,485 to 1,872 s each on 16 vCPUs (AMD EPYC, Intel Xeon)."]}